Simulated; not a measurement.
{"formula": "Ti2Pt2GaBi", "space_group": "I-42d", "property": "surface energy and band edges", "of": {"face": "(1 0 1)", "terminations": ["Pt, with TiBi at 0.71 Å beneath it as cut", "TiBi, with Pt at 0.78 Å beneath it as cut"]}, "method": {"name": "r²SCAN on a slab, with HSE06 for the band edges that are marked so", "program": "dft", "known_error": "In our tests on ten faces, ionisation energies were on average 0.4 eV off in HSE06 and 0.8 in r²SCAN, and up to 1.1 and 1.7 too low (MgO), and seven faces' affinities 0.3 and 0.4 eV off on average, and up to 0.9 and 1.2; the surface energy is untested."}, "notes": ["The band edges are the crystal's own, and leave out the face's states in the gap, which either side may hold.", "The cut breaks 9.4 Ti–Bi (3.08 to 3.16 Å), 7.1 Pt–Bi (2.74 Å), 4.7 Ti–Ga (3.08 Å), 2.4 Pt–Ga (2.60 Å) and 2.4 Ti–Pt (2.54 Å) bonds per nm², besides 7.1 Ti–Pt (2.79 Å) contacts, for the two new faces together.", "The slab's two sides differ, so its energy and stress are their means, and any pair of numbers is in the order of the terminations.", "The slab is bare and stoichiometric. A learned potential (PET-OMat) chose its cut and starting positions, from which r²SCAN relaxed it, with its middle held. A reconstruction may have been missed.", "The remaining notes are on the crystal's structure and ground state.", "In an intermetallic compound, boride, carbide or silicide of a transition metal, the gap in r²SCAN can be too wide as well as too narrow.", "With spin–orbit coupling a gap in r²SCAN is usually too narrow, so it needn't be nearer the real one than the gap without."], "caution": "Some of these results are doubtful; see the notes after them.", "values": {"mean_surface_energy_J_per_m2": 1.57, "ionisation_energy_eV": [4.53, 4.42], "electron_affinity_eV": [3.63, 3.52], "ionisation_energy_hse06_eV": [4.64, 4.55], "electron_affinity_hse06_eV": [3.43, 3.34], "filled_surface_states_above_valence_top_eV": 0.26, "empty_surface_states_below_conduction_bottom_eV": 0.46, "mean_tensile_surface_stress_averaged_over_directions_N_per_m": 2.1, "outer_atoms_move_out_from_slab_middle_A": [{"Pt": -0.33}, {"Ti": -0.34, "Bi": 0.2}]}, "structure": {"cell": {"a": 6.167, "c": 12.265}, "sites": [["Ti", "8c", 0, 0, 0.2428], ["Pt", "8d", 0.2298, 0.25, 0.125], ["Ga", "4a", 0, 0, 0], ["Bi", "4b", 0, 0, 0.5]], "relaxed_in": "r²SCAN", "starting_structure": "a calculated one from the Open Quantum Materials Database", "slab": {"atoms": 36, "thickness_A": 16.5, "surface_cell": {"a": 6.17, "b": 7.53, "gamma": 114.2}}}, "ground_state": {"method": "r²SCAN", "program": "dft", "energy_above_hull_meV_per_atom": 0, "magnetic_order": "none"}, "notes_on_the_results": {"notes": ["The slab has a gap of at most 0.2 eV, because its faces have states of their own or charge passes between them. Moments or a larger reconstruction could widen the gap and lower the energy.", "The values leave out spin–orbit coupling, which takes the crystal's gap from 0.90 to 0.80 eV, and can move both band edges.", "Another cut of this face gives 1.57 J/m²."]}, "run_times": {"this_property": ["The learned potential PET-OMat, first guess at the structure, which DFT may not use (12 atoms): 11 s on 4 vCPUs (AMD EPYC).", "The learned potential PET-OMat, screening and relaxations of candidate slabs, 3 runs (at most 128 atoms): from 42 s (1 face) to 4.4 min (12 faces) on 16 vCPUs (Intel Xeon), summing to 5.8 min.", "r²SCAN single point, 22 runs: from 22 s (36 atoms, 20 k-points, cell with vacuum) to 8.4 min (60 atoms, 56 k-points, cell with vacuum) on 16 vCPUs, summing to 47 min.", "r²SCAN single point, 5 runs: from 57 s (24 atoms, 16 k-points, cell with vacuum) to 3.0 min (24 atoms, 105 k-points) on 4 vCPUs (Intel Xeon), summing to 7.8 min.", "r²SCAN relaxation in a fixed cell, 13 runs (cell with vacuum): from 35 s (24 atoms, 12 k-points, 5 steps) to 4.5 min (72 atoms, 8 k-points, 5 steps) on 16 vCPUs, summing to 23 min.", "HSE06 single point with band energies (12 atoms, 75 k-points, bands at 1 k-point): 27 s on 16 vCPUs (AMD EPYC).", "r²SCAN single point with band energies (12 atoms, 75 k-points, bands at 1 k-point): 19 s on 4 vCPUs (Intel Xeon).", "r²SCAN single point with band energies, 4 runs (cell with vacuum): from 69 s (36 atoms, 81 k-points, bands at 16 k-points) to 5.7 min (60 atoms, 56 k-points, bands at 20 k-points) on 16 vCPUs, summing to 12 min.", "HSE06 single point, 5 runs (cell with vacuum): from 1.9 min to 6.4 min (both of those: 36 atoms, 9 k-points) on 16 vCPUs, summing to 20 min.", "Together these used 29 vCPU-hours.", "These runs were for 5 cuts of its faces together."]}}